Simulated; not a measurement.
{"formula": "InSb", "space_group": "F-43m", "property": "doping limits", "method": {"name": "r²SCAN+rVV10 supercells of the charged native defects, at one k-point, corrected for their size, and set against HSE06's band edges, with the energies of some that come near setting a limit from a larger supercell of 128 atoms", "program": "VASP 6.6.1, with our DFT code for the band edges and the permittivity, and pydefect 0.10.1 for the correction", "known_error": "Where two crystals' limits differed by 0.75 eV or more, the one with the lower value had reached the higher measured carrier density in 26 of 26 p-type pairs, mostly against three oxides, and 36 of 47 n-type ones, and in wide gaps the limits can be too hopeful by 0.7 eV or more."}, "notes": ["A limit is the Fermi level at which the first of these native defects costs nothing, and says nothing of whether a dopant dissolves or is shallow.", "The remaining notes are on the crystal's structure and ground state.", "With spin–orbit coupling a gap in r²SCAN+rVV10 is usually too narrow, so it needn't be nearer the real one than the gap without."], "caution": "The crystal's structure or ground state is in some doubt; see the notes after the results.", "values": {"host_band_gap_eV": 0.36, "p_type_limit_above_valence_band_eV": -0.76, "n_type_limit_below_conduction_band_eV": -0.76, "growth_for_these_limits": "the best for each doping"}, "structure": {"cell": {"a": 6.521}, "sites": [["In", "4a", 0, 0, 0], ["Sb", "4c", 0.25, 0.25, 0.25]], "relaxed_in": "r²SCAN+rVV10", "starting_structure": "a measured one from the Crystallography Open Database"}, "ground_state": {"method": "r²SCAN+rVV10", "program": "our DFT code", "energy_above_hull_meV_per_atom": 0, "magnetic_order": "none"}, "notes_on_the_results": {"notes": ["The limits are from vacancies of In and Sb; interstitial In and Sb; the antisites Sb on In and In on Sb. Net charges are in brackets, with any spin. With its electrons paired, each is taken at its usual charges, or, if it has none, at growing charges of both signs, up to one that is too great for it, and beyond 4 only as far as its ions' full charges lead. Unpaired electrons are tried where one of those states has a level for them. A listed state needn't be the defect's stable one anywhere in the gap, and at a high charge may include carriers that the host traps beside it. The supercell has 54 atoms, and its images lie 13.8 Å apart. There, at one mean-value k-point, away from Γ, VASP relaxed 44 defect structures with PBEsol, and then, with r²SCAN+rVV10, each defect's best at each charge that it held. A relaxation stops, often at its first step in the second functional, once it is predicted to gain under 4 meV more in the first or 8 meV in the second, and that gain is counted. One that runs out of steps may have up to 50 meV left. The size correction (after Kumagai and Oba) uses a static permittivity of 16.0, from our DFT code's perturbation theory with r²SCAN. That functional gives this crystal a direct gap of only 0.12 eV, so the permittivity is a rough one, from a coarse k-mesh that avoids the points of high symmetry.", "Aligned by the mean electrostatic potential, HSE06's valence-band top lies 0.13 eV below r²SCAN+rVV10's, and its conduction-band bottom 0.13 eV above r²SCAN+rVV10's, whose gap is 0.11 eV with the supercell's settings. Spin–orbit coupling is left out, and may narrow that gap by up to a few tenths of an eV. The chemical potentials are bounded by the crystal's competing phases, calculated in our DFT code with r²SCAN+rVV10 at 0 K. Any lower form of its own formula is ignored.", "With r²SCAN+rVV10, VASP also relaxed the defects that come within 0.2 eV of setting a limit in a larger supercell, of 128 atoms whose images lie 18.4 Å apart, and corrected them likewise. That changed their energies by −0.03 eV for Sb on In (2+), −0.04 eV for interstitial Sb (3+), −0.02 eV for the In vacancy (3−), −0.03 eV for In on Sb (2−), +0.10 eV for the Sb vacancy (4−, spin 1/2) and +0.05 eV for the Sb vacancy (3−). The results include those changes, while the structures and the other defects' energies are the first cell's. The first cell alone gave a p-type limit of −0.78 eV and an n-type limit of −0.77 eV. In our tests, doubling the cell once more moved such defects' pinning levels by 0.03 eV on average, either way, and by 0.16 at most.", "p-type limit: −0.76 eV, counted from the valence-band top into the gap, and so inside the band. Only with the Fermi level there would Sb on In (2+) cost nothing. This is in the growth that favours p-type doping most, with chemical potentials, counted from the elements at 0 K, of 0.00 eV for In and −0.40 eV for Sb, in equilibrium with elemental In.", "In that growth, with the Fermi level at the valence-band top, the formation energies, in the order in which the donors would pin it, are 1.53 eV for Sb on In (2+), 2.77 eV for interstitial Sb (3+), 1.09 eV for interstitial In (+), 2.76 eV for interstitial Sb (2+, spin 1/2), 1.66 eV for Sb on In (+, spin 1/2), 1.90 eV for the Sb vacancy (+) and 2.76 eV for interstitial Sb (+). Where a defect costs more at a greater charge, by these energies it never takes that charge with the Fermi level in the gap. Sb on In (2+) has 4 Sb at 2.88 Å, where In had 4 Sb at 2.82 Å.", "n-type limit: −0.76 eV, counted from the conduction-band bottom into the gap, and so inside the band. Only with the Fermi level there would the In vacancy (3−) and In on Sb (2−) cost nothing. This is in the growth that favours n-type doping most, with chemical potentials, counted from the elements at 0 K, of −0.08 eV for In and −0.32 eV for Sb.", "In that growth, with the Fermi level at the conduction-band bottom, the formation energies, in the order in which the acceptors would pin it, are 2.27 eV for the In vacancy (3−), 1.51 eV for In on Sb (2−), 3.73 eV for the Sb vacancy (4−, spin 1/2), 2.87 eV for the Sb vacancy (3−), 1.22 eV for In on Sb (−, spin 1/2), 2.65 eV for the Sb vacancy (2−, spin 1/2), 5.14 eV for interstitial Sb (3−), 2.09 eV for the Sb vacancy (−), 4.36 eV for interstitial Sb (2−, spin 1/2) and 3.23 eV for interstitial Sb (−). Where a defect costs more at a greater charge, by these energies it never takes that charge with the Fermi level in the gap. Around the In vacancy (3−), its 4 nearest Sb (at first 2.82 Å away) move by 0.3 to 0.6 Å inwards.", "The Sb vacancy (3+), the Sb vacancy (2+), interstitial In (3+) and interstitial In (2+) are left out, since each doesn't hold that charge here, and takes electrons from the valence band or from distant atoms. Whether a defect holds a charge was tested only in PBEsol or r²SCAN, so a state that is left out might be held with the Fermi level between r²SCAN's band edge and HSE06's. The p-type limit lies beyond r²SCAN's own band edge, so such a state could pin the Fermi level sooner. A hole or an electron in a wide orbital that is made of a band's own states is taken to move with that band's edge from r²SCAN to HSE06. The formation energies above include that change, which is 0.13 eV for the Sb vacancy (2−, spin 1/2). Far inside a band, a charge state that wasn't calculated can form first. So may one that the defect doesn't hold at the band's edge. Such a limit can therefore be too hopeful, by up to about 1 eV.", "The remaining notes are on the crystal's structure and ground state.", "In r²SCAN+rVV10, a gap as narrow as this crystal's is often half the real one, or less."]}, "run_times": {"this_property": ["Our DFT code, r²SCAN single point, 2 runs (2 atoms): 3 s (8×8×8 k-mesh) and 7 s (5×5×5 k-mesh) on 4 vCPUs (Intel Xeon).", "Our DFT code, r²SCAN single point with band energies, 4 runs (2 atoms, 7×7×7 k-mesh): from 4 s (bands at 4 k-points) to 12 s (bands at 2 k-points) on 4 vCPUs (Intel Xeon), summing to 30 s.", "Our DFT code, HSE06 single point (2 atoms, 6×6×6 k-mesh): 5 s on 16 vCPUs (Intel Xeon).", "Our DFT code, HSE06 single point with band energies, 3 runs (2 atoms, 6×6×6 k-mesh, bands at 2 k-points): 9 to 46 s each on 16 vCPUs (Intel Xeon), summing to 65 s.", "Our DFT code, r²SCAN DFPT permittivity and Born charges with their ground state (2 atoms, 5×5×5 k-mesh): 37 s on 4 vCPUs (Intel Xeon).", "Our DFT code, r²SCAN DFPT Γ-point phonons with their ground state (2 atoms, 5×5×5 k-mesh): 40 s on 4 vCPUs (Intel Xeon).", "pydefect, finite-size charge corrections, 68 runs: 2 to 3 s each on 4 vCPUs (AMD EPYC), summing to 2.3 min.", "Its runs, timed or not, include those on the perfect crystal, and any on an element, but not those behind its hull of competing phases."]}}